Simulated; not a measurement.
{"formula": "CuNbTe2", "space_group": "P2_1/m", "property": "electric field gradients and quadrupole couplings", "method": {"name": "r²SCAN", "program": "dft", "known_error": "In our tests on 74 crystals, 83 quadrupole couplings of various elements lay typically 10% from the measured ones, and within 25% four times in five, though small ones can be far off."}, "notes": ["The gradients are for atoms at rest. Vzz is the tensor's principal value of largest size. A coupling is the size of eQVzz/h, for the isotope's tabulated quadrupole moment Q (Stone, IAEA, INDC(NDS)-0833, 2021). A site's number counts its element's sites in the structure's order.", "Spin–orbit coupling is left out, which can move the gradients at and beside Te. In our tests it moved some heavy elements' by next to nothing, and Bi's in Bi₂Se₃ by over half."], "caution": "Some of these results are doubtful; see the notes after them.", "values": {"sites": {"Cu": {"Vzz_1e21_V_per_m2": 2.05, "asymmetry": 0.51, "Vzz_axis": "at 81° to its shortest bond (to Cu)", "isotope": "63Cu", "quadrupole_coupling_size_MHz": 10.9, "highest_NQR_line_MHz": 5.7}, "Nb": {"Vzz_1e21_V_per_m2": -4.11, "asymmetry": 0.45, "isotope": "93Nb", "quadrupole_coupling_size_MHz": 31.8, "highest_NQR_line_MHz": 5.22}, "Te1": {"Vzz_1e21_V_per_m2": 9.26, "asymmetry": 0.62}, "Te2": {"Vzz_1e21_V_per_m2": -13.2, "asymmetry": 0.59}}}, "structure": {"cell": {"a": 6.784, "b": 3.851, "c": 7.32, "beta": 108.39}, "sites": [["Cu", "2e", 0.1032, 0.25, 0.0921], ["Nb", "2e", 0.3263, 0.25, 0.506], ["Te", "2e", 0.506, 0.25, 0.2134], ["Te", "2e", 0.9942, 0.25, 0.7089]], "relaxed_in": "r²SCAN", "starting_structure": "a calculated one from the Materials Project"}, "ground_state": {"method": "r²SCAN", "program": "dft", "energy_above_hull_meV_per_atom": 24, "magnetic_order": "none"}, "notes_on_the_results": {"notes": ["By Löwdin's projections, Cu's d orbitals hold 9.80 electrons, and dxy + dx²−y² − (dxz + dyz)/2 − dz² is +0.03, with z along the axis of Vzz. These counts move charge from anions to cations, so they compare only between sites with like neighbours, and to about 0.03 electron. A positive imbalance makes Vzz more positive, but uneven p orbitals, which aren't counted, often outweigh it.", "At Nb, Te1 and Te2, a coarser mesh of k-points may change the gradient by up to a quarter, or by 0.04 × 10²¹ V/m² where it is small."]}, "run_times": {"this_property": ["r²SCAN single point with electric field gradients, 2 runs (8 atoms): 21 s (1,080 k-points) and 35 s (2,112 k-points) on 16 vCPUs.", "r²SCAN single point (8 atoms, 490 k-points): 17 s on 16 vCPUs (Intel Xeon).", "Together these used 19 vCPU-minutes."]}}